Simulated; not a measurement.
{"formula": "Ra3Ta2O8", "space_group": "R-3m", "property": "spin–orbit splittings at the band edges", "method": {"name": "r²SCAN with spin–orbit coupling", "program": "dft", "known_error": "In our tests on 11 semiconductors with no atom heavier than tellurium, r²SCAN's split-off energies were typically 5% under the measured ones (in Carrier and Wei, arXiv:cond-mat/0403409), while its gaps are usually too narrow, and its spin splittings have had only one test against measurement (Sakano et al., arXiv:1205.3005)."}, "notes": ["The bands, and so the gap, were made self-consistent with spin–orbit coupling, with no atom moved.", "The crystal has an inversion, which with time reversal keeps every level twofold, so no band's spins are split.", "Coordinates of k are in the reciprocal axes of the conventional cell.", "The remaining notes are on the crystal's structure and ground state.", "Nearly all the compounds of Ra from which the hull is built are copies of like elements' compounds, so a missing competing phase is likelier than usual.", "In a wide-gap oxide of Ti, V, Nb, Ta, Mo or W, the gap in r²SCAN is typically 0 to 15% below the measured edge of absorption, by our tests."], "structure": {"cell": {"a": 6.17, "c": 21.941}, "sites": [["Ra", "3a", 0, 0, 0], ["Ra", "6c", 0, 0, 0.2007], ["Ta", "6c", 0, 0, 0.4062], ["O", "6c", 0, 0, 0.3223], ["O", "18h", 0.1637, 0.8363, 0.5656]], "relaxed_in": "r²SCAN", "starting_structure": "a guess, made by putting other elements into another crystal's structure, with its cell estimated from like compounds, by learned potentials and a fit to DFT's volumes"}, "values": {"r²SCAN_gap_without_the_coupling_eV": 4.89, "r²SCAN_gap_with_the_coupling_eV": 4.87, "valence_top_at": "near k = (0.16, 0.42, 0.99)", "conduction_bottom_at": "Γ", "valence_spin_splitting_meV": 0, "valence_spin_splitting_coefficient_α_eV_Å": 0, "conduction_spin_splitting_meV": 0, "conduction_spin_splitting_coefficient_α_eV_Å": 0}, "ground_state": {"method": "r²SCAN", "program": "dft", "energy_above_hull_meV_per_atom": 22, "magnetic_order": "none"}, "notes_on_the_results": {"notes": ["Without the coupling, the valence edge at the zone-boundary point k = (0, 0, 1.5) has three levels within 139 meV. With it, the second pair of levels there lies 47 meV lower than the first, and the third 169 meV lower. The closest fit to one threefold level has a split-off energy of 70 meV. That doesn't count as a value, since without the coupling another level lies only 193 meV beyond them, and may be among those pairs.", "Without the coupling, the conduction edge isn't a threefold level that lies clear of the other bands, so it gets no split-off energy."]}, "run_times": {"this_property": ["r²SCAN+SOC single point with band energies (13 atoms, 50 k-points, with a search for the band edges over many further k-points): 3.5 min on 16 vCPUs (Intel Xeon)."]}}